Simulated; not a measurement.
{"formula": "NiSc2GeO6", "space_group": "R3", "property": "magnetic ground state among collinear orders", "method": {"name": "r²SCAN+U (U = 2.4 eV on Ni)", "program": "dft", "known_error": "On oxides and halides with a U in our tests, it told rightly whether a magnet has a net moment or is an antiferromagnet in 158 of 184, missed measured ordered moments by 0.3 μB on average, and gave an order to 10 of 11 that really have none. Its competing phases and elements may have used any of our builds. Put on one zero, their energies agreed within 0.13 meV per atom in nine of ten, but about one magnetic run in fifty ended in another state."}, "notes": ["The moments are spins alone, and a site's is that within a sphere whose radius is about 0.4 of its atom's shortest bond.", "A label such as O1 counts that element's sites, in the structure's order.", "In our tests on oxides of divalent Mn or Ni, the gap in r²SCAN with a U was mostly too narrow, by up to 1.8 eV."], "caution": "Some of these results are doubtful; see the notes after them.", "values": {"magnetic_order": "antiferromagnetic", "kind_of_order_is_decided_in_this_method": true, "net_moment_μB_per_formula_unit": 0.0, "site_moments_μB": {"Ni": [1.69, -1.69], "O1": [0.03, -0.03], "O2": [0.04, -0.04]}, "list_of_orders": [{"order": "the ground state's order (spins opposed in none of the Ni–Ni pairs at 5.16 Å and all at 5.46 Å)", "energy_meV_per_magnetic_atom": -1.6}, {"order": "spins opposed in 2/3 of the Ni–Ni pairs at 5.16 Å and 2/3 at 5.46 Å", "energy_meV_per_magnetic_atom": -0.8}, {"order": "spins opposed in 2/3 of the Ni–Ni pairs at 5.16 Å and 1/3 at 5.46 Å", "energy_meV_per_magnetic_atom": -0.2}, {"order": "parallel spins", "energy_meV_per_magnetic_atom": 0}]}, "structure": {"cell": {"a": 5.161, "c": 13.723}, "sites": [["Ni", "3a", 0, 0, 0], ["Sc", "3a", 0, 0, 0.2118], ["Sc", "3a", 0, 0, 0.713], ["Ge", "3a", 0, 0, 0.5048], ["O", "9b", -0.0001, 0.3719, 0.7711], ["O", "9b", 0.0153, 0.7204, 0.5978]], "relaxed_in": "r²SCAN+U (U = 2.4 eV on Ni)", "starting_structure": "a calculated one from the Alexandria database"}, "ground_state": {"method": "r²SCAN+U", "program": "dft", "energy_above_hull_meV_per_atom": 67}, "notes_on_the_results": {"notes": ["By their coarse meshes of k-points, the list's energies can be several meV off.", "Spins are parallel out to 5.16 Å, and opposed in all of the Ni–Ni pairs at 5.46 Å and in all at 7.51 Å. The spins form alternating (001) layers, 4.6 Å apart.", "This is the lowest state found from five collinear starts. The list's distances and energies, per Ni, are from rougher runs with fewer k-points, on the structure relaxed from parallel spins. With the full k-points, and relaxed only where that promised a gain, this state lies 1.6 meV per Ni below parallel spins. Relaxing this order promised next to no gain, so its structure is the one to which the parallel start relaxed. The list leaves out the state without moments, which lies at +2530."]}}